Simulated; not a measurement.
{"formula": "ScRh4Sn3", "space_group": "I4/mmm", "property": "relaxed structure and formation energy", "method": {"name": "r²SCAN", "program": "dft", "known_error": "On alloys and other crystals with few anions or none in our tests, it missed measured formation enthalpies by 0.05 eV per atom and volumes by 1.5% on average. Its competing phases and elements may have used any of our builds. Put on one zero, their energies agreed within 0.13 meV per atom in nine of ten, but about one magnetic run in fifty ended in another state."}, "notes": ["DFT took every step of the relaxation. No distortion of lower symmetry was looked for, except any that an order of spins or orbitals brings, so the crystal may be unstable against one.", "The values with spin–orbit coupling rest on a further run, with no atom moved. All the others leave it out.", "The hull is built from a list of measured and predicted phases of these elements, in the same method. Most of those were relaxed by a learned potential and then loosely by DFT, which in a few left the potential's cell as it was.", "In our tests the cohesive energies of 22 transition metals missed by 0.4 eV per atom on average, and a compound carries its elements' errors in proportion.", "The states at the Fermi level are averaged over about 0.1 eV.", "A label such as Sn1 counts that element's sites, in the structure's order.", "The formation energy is relative to hcp Sc (ferromagnetic in r²SCAN, unlike the real metal; the moments lower that metal by about 40 meV per Sc atom), fcc Rh and grey Sn.", "Our list of phases has no other structure of this formula, so none was compared.", "r²SCAN puts grey tin, the reference for Sn, about 0.1 eV per atom too far below white tin, the metal (against the real difference in Mehl et al., arXiv:2010.07168). So a metal's formation energy can be about 0.1 eV too high for each Sn atom, as our fit to measured intermetallics also finds, with a wide scatter. That changes its energy above the hull only where elemental Sn is a competing phase."], "caution": "Some of these results are doubtful; see the notes after them.", "values": {"formation_energy_eV_per_atom": -0.618, "energy_above_hull_meV_per_atom": 97, "cohesive_energy_eV_per_atom": 5.06, "band_gap_eV": 0.0, "states_at_fermi_level_per_eV_per_atom": 0.52, "unenhanced_sommerfeld_coefficient_mJ_per_K2_per_mol_of_atoms": 1.23, "density_g_per_cm3": 10.13, "volume_Å3_per_atom": 16.65, "magnetic_order": "none", "formation_energy_with_spin_orbit_eV_per_atom": -0.613, "band_gap_with_spin_orbit_eV": 0.0, "states_at_fermi_level_with_spin_orbit_per_eV_per_atom": 0.52, "dimensions_of_bonding": 3, "is_polar": false, "nearest_neighbours_Å": {"Rh–Sn": 2.77, "Sc–Rh": 2.81}, "neighbours": {"Sc": "8 Rh at 2.81 Å and 4 Sn at 3.09 Å", "Rh": "6 Sn (2 at 2.77, 2 at 2.80 and 2 at 2.81 Å), 2 Sc at 2.81 Å and 4 Rh at 3.09 Å", "Sn1": "8 Rh at 2.81 Å and 4 Sc at 3.09 Å", "Sn2": "8 Rh (4 at 2.77 and 4 at 2.80 Å) and 4 Sn at 3.09 Å"}, "lowest_mixture_of_other_formulas": [{"formula": "RhSn", "space_group": "Pnma", "share_of_atoms": 0.5, "formation_energy_eV_per_atom": -0.488, "structure_is_by_analogy": true}, {"formula": "ScRh2Sn", "space_group": "I4/mmm", "share_of_atoms": 0.5, "formation_energy_eV_per_atom": -0.942, "structure_is_from": "OQMD"}], "energy_above_that_mixture_meV_per_atom": 97}, "structure": {"cell": {"a": 4.37, "c": 13.948}, "sites": [["Sc", "2a", 0, 0, 0], ["Rh", "8g", 0, 0.5, 0.1263], ["Sn", "2b", 0, 0, 0.5], ["Sn", "4e", 0, 0, 0.2484]], "relaxed_in": "r²SCAN", "before_relaxation": {"source": "a calculated one from the Alexandria database", "space_group": "I4/mmm", "cell": {"a": 4.406, "c": 14.078}, "sites": [["Sc", "2a", 0, 0, 0], ["Rh", "8g", 0, 0.5, 0.1257], ["Sn", "2b", 0, 0, 0.5], ["Sn", "4e", 0, 0, 0.2484]]}}, "notes_on_the_results": {"notes": ["Started from a learned potential's guess instead, DFT relaxes the crystal into another form, which isn't clearly lower.", "The RhSn in the mixture lies 27 meV per atom below a measured form, which is in space group P2_13 (COD 1538742).", "No lower state came from starting with parallel or opposed spins."]}, "run_times": {"relaxation_and_ground_state": ["The learned potential PET-MAD, first guess at the structure, which DFT may not use (8 atoms): 10 s on 4 vCPUs (AMD EPYC).", "r²SCAN single point, 24 runs: from 3 s (8 atoms, 243 k-points, light settings) to 34 s (16 atoms, 128 k-points, spin-polarised, light settings) on 4 vCPUs, summing to 5.0 min.", "r²SCAN relaxation, 3 runs (8 atoms): from 8 s (800 k-points, 4 steps) to 18 s (256 k-points, spin-polarised, 7 steps) on 16 vCPUs, summing to 36 s.", "r²SCAN relaxation, 2 runs (8 atoms, 5 steps): 11 s (288 k-points) and 20 s (100 k-points) on 4 vCPUs.", "r²SCAN single point with band energies (8 atoms, 400 k-points, bands at 172 k-points): 13 s on 4 vCPUs (AMD EPYC).", "r²SCAN single point with density of states (8 atoms, 147 k-points, 1,176-point k-mesh for the density of states): 23 s on 4 vCPUs (Intel Xeon).", "r²SCAN+SOC single point with density of states (8 atoms, 147 k-points, 1,176-point k-mesh for the density of states): 17 s on 16 vCPUs (AMD EPYC).", "Together these used 39 vCPU-minutes."]}}